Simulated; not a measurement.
{"formula": "Cr2SiO4", "space_group": "Fddd", "property": "vacancy", "of": {"defect": "Cr vacancy", "charge": 0}, "method": {"name": "r²SCAN+U (U = 1 eV on Cr) supercell, relaxed in a fixed cell", "program": "dft", "known_error": ""}, "notes": ["It is in an antiferromagnetic supercell of 84 atoms that repeats every 10.2 Å.", "With a U, the energy of elemental Cr has a shift that is fitted to measured formation enthalpies.", "Only the neutral defect was calculated, though in a crystal with a gap a charged one may cost less.", "The remaining notes are on the crystal's structure and ground state.", "In our tests on oxides, the gap in r²SCAN with a U missed measured ones by 0.5 eV on average, and was about as often too wide as too narrow.", "r²SCAN+U can choose the wrong magnetic order, or give one to a crystal that really has none."], "caution": "Some of these results are doubtful; see the notes after them.", "structure": {"origin_choice": 2, "cell": {"a": 5.686, "b": 9.687, "c": 11.179}, "sites": [["Cr", "16f", 0.125, 0.4827, 0.125], ["Si", "8a", 0.125, 0.125, 0.125], ["O", "32h", 0.0434, 0.2706, 0.4509]], "relaxed_in": "r²SCAN+U (U = 1 eV on Cr)", "starting_structure": "a measured one from the Crystallography Open Database"}, "values": {"formation_energy_with_its_atom_put_in_its_element_eV": 2.27, "element_as": "Cr's fitted energy", "change_of_net_moment_muB": 2.0}, "ground_state": {"method": "r²SCAN+U", "program": "dft", "energy_above_hull_meV_per_atom": 90, "magnetic_order": "antiferromagnetic"}, "notes_on_the_results": {"notes": ["Relaxing moves the nearest atoms: 4 O by 0.14 to 0.50 Å outwards. The distances that shorten by 0.4 Å or more, to under 3.6 Å, are 3 Cr–O from 2.77 to 2.10 Å, 1 Cr–O from 2.77 to 2.17 Å, 2 Cr–Si from 3.46 to 2.85 Å, 2 Cr–Cr from 3.96 to 3.54 Å, 1 Cr–O from 3.70 to 3.25 Å, 1 O–Si from 3.38 to 2.94 Å and 4 more, which may include new bonds. One further Cr atom moves by 0.6 Å.", "The crystal's gap in r²SCAN+U is 2.70 eV, and the vacancy leaves 1.0 empty states in it, about 1.4 eV above the valence band, and 1.0 empty states in it, about 1.7 eV above the valence band, and 1.0 empty states in it, about 2.0 eV above the valence band, and 1.0 empty states in it, about 2.4 eV above the valence band. Further empty levels lie down to about 0.2 eV under the conduction band.", "If Cr's charge in the crystal is +2, as was assumed, its vacancy leaves two holes. A U can hold them on single atoms, so relaxations were started with them on chosen atoms, and with none chosen. In the lowest, they go mainly to 1 Cr at 3.2 Å and 1 Cr at 3.5 Å from the empty site. The moment within those atoms' spheres is 2.3 to 2.5 μB, against 3.0 in the crystal. Of the three starts, one ended in that state. The start on 1 Cr at 2.8 Å and 1 Cr at 3.2 Å ended with them on 1 Cr at 3.2 Å and 1 Cr at 4.0 Å, at about the same energy, and with a net moment of 4.0 μB in the cell against the lowest's 2.0. The start on 1 Cr at 2.8 Å and 1 Cr at 3.5 Å ended with them on 1 Cr at 3.2 Å and 1 Cr at 4.0 Å, at about the same energy, and with a net moment of 4.0 μB in the cell against the lowest's 2.0. No start put a lone hole on a single anion. Other placements may be lower.", "A learned potential (PET-OMat) gave DFT its first guess, and found no other low minimum by pushing the atoms around this vacancy. Four further starting structures for DFT had a new bond between two of the vacancy's anions, or one anion moved into the empty site. One of the first kind gave the lowest form, though those anions moved apart again. Also relaxed: the same site from its first guess, 0.06 eV higher (its largest move is Cr's 0.88 Å and its shortest new contact is Cr–O at 1.94 Å); the same site from a starting structure with an anion in the empty site, 0.51 eV higher (its largest move is Cr's 0.76 Å and its shortest new contact is Cr–O at 1.97 Å).", "The crystal lies above a mixture that has elemental Cr, so Cr's chemical potential in it may be above the element's, which would raise the energy by as much.", "The remaining notes are on the crystal's structure and ground state.", "The lowest calculated mixture of competing phases rests on the fitted energy of Cr, with which that metal's compounds are usually off by 0.1 eV for each of its atoms, and seldom by over 0.3. Alloys and other metal-rich compounds of Cr are left out in r²SCAN+U, and one of them might lower the mixture."]}, "run_times": {"this_property": ["The learned potential PET-OMat, relaxations of a supercell with a vacancy (83 atoms, 1 defect position): 1.7 min on 16 vCPUs (AMD EPYC).", "r²SCAN+U relaxation in a fixed cell, 16 runs (9 k-points, spin-polarised): from 2.1 min (84 atoms, 6 steps) to 8.6 min (83 atoms, 23 steps) on 16 vCPUs (AMD EPYC), summing to 83 min.", "r²SCAN+U single point, 2 runs (14 atoms, spin-polarised): 21 s (54 k-points) and 22 s (144 k-points) on 4 vCPUs (AMD EPYC).", "r²SCAN+U single point, 2 runs (83 atoms, 24 k-points, spin-polarised): 2.0 min each on 16 vCPUs (AMD EPYC).", "Together these used 24 vCPU-hours.", "Its runs, timed or not, include those on the perfect crystal, but not any shared ones behind its element's energy."]}}